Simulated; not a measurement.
{"material": "amorphous SiO₂/largely crystalline HfO₂ with an oxide layer of 75% Ba and 25% Ca", "family": "dipole layers between amorphous silica and largely crystalline hafnia", "design": {"dopant": "Ca", "codopant": "Ba", "share": 75}, "added_cations_1e14_per_cm2": {"Ba": 5.44, "Ca": 1.81}, "method": "Learned potentials made this structure. NEP89 quenched the two films, and PET-MAD relaxed them, and then, with every mass set to 25 u, melted the middle of the stack at 5000 K, held it at 3200 K for 4.5 ps, cooled it to 1400 K in 9 ps and then to 100 K, and relaxed it. r²SCAN at 500 eV (PAW, Γ point, dipole correction) then relaxed it for up to 12 steps, towards 0.12 eV/Å. Atoms tagged 0 stayed where the potentials put them, and those tagged 2 moved as one body. The undoped stacks' and crystalline oxides' values were calculated beforehand in the DFT code, with the same PAW files. A threshold shift is the vacuum step of a blank, which is the same stack with a layer of HfO₂, less this stack's.", "check_against_measurements": "This method missed its check: for six elements, differences between mean shifts were 0.32 V off, where 0.25 was allowed and predicting no change gives 0.44. That supports a large change's direction, and not its size. The other quantities are unchecked. No measured shift was compared for Ba. No measured shift was compared for Ca.", "limits": "There is no silicon channel, gate metal or fixed charge, and the layer was put at the interface by hand. The potentials have no explicit long-range electrostatics. PET-MAD's energies favour large dipoles more than r²SCAN's do, so it probably exaggerates differences between layers. The slab's free faces can set its gap. The melt's height is fixed by an assumed volume for each oxide, which the added thickness mostly repeats.", "note": "This is one small glass. Its step scatters from glass to glass by 0.6 to 1.2 V, depending on the layer, so only the mean of many is a prediction. A state's shares are as the DFT code divides it among the atoms, and another division would give other shares.", "zero_of_the_shifts": "The blank only adds HfO₂ to HfO₂, which should shift nothing, yet its vacuum step lies 0.26 ± 0.05 V from that of the stack with no layer, for an unknown cause. So the zero of these shifts is unsure by about that much, and those from the blank were mostly more negative than the measured ones.", "threshold_shift_of_all_cells_V": {"mean": -1.33, "standard_error": 0.085, "cells": 128, "mean_from_the_stack_with_no_layer": -1.065}, "r2SCAN": {"vacuum_step_hafnia_less_silica_eV": -0.525, "slab_gap_eV": 4.023, "highest_filled_state_shares": {"O": 0.94, "Si": 0.0, "Hf": 0.05, "Ca": 0.0, "Ba": 0.01}, "lowest_empty_state_shares": {"O": 0.61, "Si": 0.35, "Hf": 0.0, "Ca": 0.01, "Ba": 0.02}, "threshold_shift_V": -0.741, "largest_force_left_eV_per_angstrom": 0.086, "dopants": {"Ba": {"effective_coordination_number": 6.13, "oxygen_bond_angstrom": 2.736, "share_of_its_oxygens_on_Si": 0.56, "share_of_its_oxygens_on_Hf": 0.5}, "Ca": {"effective_coordination_number": 4.9, "oxygen_bond_angstrom": 2.289, "share_of_its_oxygens_on_Si": 1.0, "share_of_its_oxygens_on_Hf": 0.0}}, "Si_O_Si_bridges": 41, "oxygens_on_one_Si": 14, "O_O_bonds": 0}, "structure_from_the_learned_potentials": {"cell_angstrom": [10.5, 10.5, 29.0], "elements": "O O Si O O O O O O Si Si O Si Si Si O O O Si O O O Si O O O Si Si O O Si O O O Si O Si O O Si O O O O O Si O Si O Si Si O O Si Si Si O O O O O Si O O O O Si Si O O O O Hf O O Hf Hf O O Hf O O O Hf O O O O O O O O O Hf O O O Hf Hf O O Hf O Hf O O Hf O Hf O Hf O O O Hf O Hf Hf O O O O O Hf Hf O Hf Hf Hf Hf O O O O O O Hf O O O O Hf O O Ca O Ba O Ba O Ba O O Ba O Ba O O Ba Ca", "tags": "0111101110000010111110111110000101101110001000100110001101101110110101012112212111112221121122221122211112222121211112222211211211111122112222221111111111111111", "positions_angstrom": [[4.499, 5.243, 7.836], [2.096, 2.636, 9.358], [3.794, 1.899, 12.929], [5.573, 9.033, 16.433], [2.202, 7.595, 10.968], [5.368, 9.921, 7.666], [3.8, 3.001, 14.165], [8.828, 0.018, 11.367], [8.41, 5.583, 11.545], [0.792, 3.009, 8.487], [7.914, 2.068, 6.212], [8.447, 5.785, 8.346], [2.76, 0.124, 5.472], [0.438, 2.083, 5.702], [5.838, 9.01, 12.437], [2.792, 8.955, 5.059], [3.521, 4.535, 10.308], [7.186, 8.327, 11.824], [8.534, 5.32, 13.127], [4.484, 8.596, 11.702], [9.113, 8.153, 10.168], [0.823, 3.657, 5.317], [3.596, 8.077, 10.432], [6.06, 1.143, 9.698], [9.612, 8.602, 12.834], [7.615, 2.164, 11.588], [0.418, 3.438, 12.691], [3.788, 9.513, 7.86], [1.086, 4.467, 7.768], [6.609, 2.054, 5.207], [2.963, 7.455, 5.89], [4.602, 6.919, 9.801], [4.731, 3.863, 5.582], [5.096, 2.308, 12.012], [4.675, 5.294, 9.45], [4.02, 1.155, 5.054], [2.473, 3.752, 14.805], [8.862, 6.573, 14.188], [6.151, 0.06, 12.209], [8.201, 5.135, 6.889], [9.337, 1.757, 5.459], [6.716, 5.608, 6.32], [10.166, 2.187, 12.032], [8.079, 3.522, 6.917], [2.84, 0.066, 7.091], [6.01, 0.874, 8.082], [6.118, 4.82, 9.857], [5.057, 2.26, 5.74], [9.622, 5.495, 6.119], [8.841, 1.308, 12.375], [6.204, 1.397, 11.317], [3.342, 8.028, 7.367], [1.396, 0.926, 5.012], [5.08, 5.308, 6.307], [2.471, 3.386, 10.725], [9.153, 8.178, 14.341], [7.493, 1.018, 7.403], [2.413, 5.307, 14.588], [2.156, 3.255, 16.345], [1.676, 6.366, 5.906], [2.684, 2.199, 11.789], [6.311, 8.156, 15.319], [10.019, 3.252, 9.362], [4.261, 6.503, 5.509], [3.546, 9.392, 9.451], [7.333, 4.554, 13.878], [0.707, 5.04, 6.256], [8.749, 8.923, 11.488], [0.707, 1.94, 7.284], [1.268, 4.205, 11.507], [5.08, 1.998, 7.353], [8.685, 1.059, 13.917], [9.122, 4.717, 22.449], [5.539, 2.26, 20.166], [5.644, 5.152, 20.257], [3.87, 2.13, 23.554], [7.37, 2.131, 23.556], [2.45, 8.502, 16.306], [5.619, 6.079, 23.929], [2.273, 9.04, 18.116], [2.161, 10.21, 20.291], [5.543, 10.19, 20.311], [7.13, 5.038, 18.103], [7.129, 4.764, 15.871], [0.366, 8.854, 22.173], [9.123, 3.275, 23.978], [3.87, 8.853, 22.17], [3.89, 4.932, 18.293], [3.666, 0.469, 13.603], [3.874, 6.131, 21.971], [5.894, 3.416, 16.525], [9.18, 7.47, 20.355], [7.364, 8.852, 22.171], [9.115, 9.966, 22.456], [7.368, 6.133, 21.971], [9.116, 0.831, 23.929], [2.159, 5.152, 20.302], [0.19, 6.217, 19.819], [5.618, 9.969, 22.459], [7.374, 3.603, 22.163], [2.119, 3.272, 23.972], [0.46, 0.906, 19.745], [2.089, 2.271, 19.86], [5.688, 3.641, 18.605], [9.119, 4.717, 20.326], [0.37, 6.133, 21.97], [5.623, 4.719, 22.448], [5.619, 0.834, 23.935], [0.367, 7.376, 23.559], [3.86, 10.403, 18.181], [3.868, 7.377, 23.559], [9.224, 6.196, 18.251], [9.114, 8.521, 23.983], [4.031, 2.406, 18.202], [9.135, 3.992, 18.289], [1.201, 7.496, 18.754], [7.665, 6.264, 19.801], [0.368, 2.13, 23.553], [2.118, 6.077, 23.925], [3.872, 3.601, 22.161], [2.118, 0.83, 23.926], [0.366, 0.882, 21.97], [6.987, 0.031, 18.159], [7.238, 1.03, 19.857], [7.365, 7.377, 23.56], [0.637, 4.722, 18.315], [2.317, 3.627, 18.367], [2.118, 9.964, 22.454], [5.511, 9.147, 18.466], [3.872, 6.147, 19.872], [6.726, 7.733, 18.962], [9.099, 0.116, 20.207], [10.27, 2.287, 18.458], [7.796, 8.798, 15.022], [3.876, 0.882, 21.972], [2.118, 8.52, 23.982], [3.83, 1.117, 19.844], [7.603, 2.682, 18.822], [7.366, 0.883, 21.973], [0.37, 3.602, 22.159], [5.615, 8.524, 23.988], [2.122, 4.716, 22.448], [9.119, 6.079, 23.927], [5.621, 3.277, 23.974], [8.053, 3.79, 9.945], [9.933, 4.509, 13.339], [0.279, 6.265, 9.923], [1.257, 2.924, 13.991], [0.706, 6.233, 16.164], [10.334, 8.534, 15.334], [10.254, 1.506, 15.835], [6.396, 6.627, 15.736], [0.683, 10.317, 18.049], [9.038, 8.804, 17.918], [8.951, 3.975, 16.296], [4.862, 1.134, 15.965], [5.5, 8.494, 13.929], [3.903, 7.919, 19.06], [2.462, 8.596, 13.775], [7.22, 6.84, 9.943]]}, "structure_after_r2SCAN": {"cell_angstrom": [10.5, 10.5, 29.0], "elements": "O O Si O O O O O O Si Si O Si Si Si O O O Si O O O Si O O O Si Si O O Si O O O Si O Si O O Si O O O O O Si O Si O Si Si O O Si Si Si O O O O O Si O O O O Si Si O O O O Hf O O Hf Hf O O Hf O O O Hf O O O O O O O O O Hf O O O Hf Hf O O Hf O Hf O O Hf O Hf O Hf O O O Hf O Hf Hf O O O O O Hf Hf O Hf Hf Hf Hf O O O O O O Hf O O O O Hf O O Ca O Ba O Ba O Ba O O Ba O Ba O O Ba Ca", "tags": "0111101110000010111110111110000101101110001000100110001101101110110101012112212111112221121122221122211112222121211112222211211211111122112222221111111111111111", "positions_angstrom": [[4.499, 5.243, 7.836], [2.136, 2.666, 9.317], [4.011, 1.99, 12.877], [5.95, 9.161, 16.366], [2.351, 7.633, 11.052], [5.368, 9.921, 7.666], [4.021, 3.122, 14.077], [9.036, 0.015, 11.272], [8.583, 5.64, 11.498], [0.792, 3.009, 8.487], [7.914, 2.068, 6.212], [8.447, 5.785, 8.346], [2.76, 0.124, 5.472], [0.438, 2.083, 5.702], [6.038, 9.056, 12.396], [2.792, 8.955, 5.059], [3.59, 4.592, 10.262], [7.372, 8.372, 11.76], [8.721, 5.327, 13.072], [4.688, 8.691, 11.623], [9.247, 8.163, 10.048], [0.823, 3.657, 5.317], [3.709, 8.132, 10.441], [6.129, 1.137, 9.693], [9.844, 8.56, 12.69], [7.838, 2.155, 11.504], [0.602, 3.392, 12.651], [3.788, 9.513, 7.86], [1.086, 4.467, 7.768], [6.609, 2.054, 5.207], [2.963, 7.455, 5.89], [4.668, 6.986, 9.743], [4.731, 3.863, 5.582], [5.336, 2.378, 11.994], [4.741, 5.359, 9.432], [4.02, 1.155, 5.054], [2.697, 3.859, 14.718], [9.171, 6.559, 14.116], [6.371, 0.107, 12.217], [8.201, 5.135, 6.889], [9.337, 1.757, 5.459], [6.716, 5.608, 6.32], [10.457, 2.084, 11.98], [8.079, 3.522, 6.917], [2.84, 0.066, 7.091], [6.01, 0.874, 8.082], [6.183, 4.904, 9.849], [5.057, 2.26, 5.74], [9.622, 5.495, 6.119], [9.068, 1.294, 12.29], [6.396, 1.422, 11.296], [3.342, 8.028, 7.367], [1.396, 0.926, 5.012], [5.08, 5.308, 6.307], [2.586, 3.406, 10.663], [9.43, 8.175, 14.221], [7.493, 1.018, 7.403], [2.586, 5.399, 14.422], [2.47, 3.42, 16.285], [1.676, 6.366, 5.906], [2.917, 2.236, 11.706], [6.58, 8.216, 15.243], [10.04, 3.234, 9.387], [4.261, 6.503, 5.509], [3.545, 9.427, 9.447], [7.493, 4.629, 13.835], [0.707, 5.04, 6.256], [8.94, 8.925, 11.389], [0.707, 1.94, 7.284], [1.404, 4.208, 11.478], [5.08, 1.998, 7.353], [8.908, 1.065, 13.835], [9.541, 4.866, 22.381], [5.948, 2.379, 20.092], [6.059, 5.274, 20.195], [4.29, 2.279, 23.486], [7.79, 2.28, 23.488], [2.8, 8.622, 16.238], [6.039, 6.228, 23.861], [2.671, 9.182, 18.042], [2.574, 10.351, 20.217], [5.963, 10.317, 20.237], [7.516, 5.156, 18.03], [7.463, 4.86, 15.836], [0.786, 9.002, 22.105], [9.542, 3.424, 23.91], [4.289, 9.002, 22.102], [4.29, 5.06, 18.232], [3.88, 0.572, 13.575], [4.294, 6.28, 21.903], [6.28, 3.474, 16.483], [9.569, 7.612, 20.273], [7.784, 9.0, 22.103], [9.534, 10.114, 22.388], [7.788, 6.282, 21.903], [9.535, 0.98, 23.86], [2.58, 5.308, 20.222], [0.593, 6.366, 19.761], [6.037, 10.118, 22.391], [7.794, 3.751, 22.094], [2.539, 3.421, 23.904], [0.879, 1.054, 19.675], [2.497, 2.418, 19.827], [6.081, 3.749, 18.548], [9.528, 4.856, 20.258], [0.79, 6.282, 21.901], [6.042, 4.868, 22.379], [6.038, 0.983, 23.867], [0.786, 7.525, 23.491], [4.266, 10.536, 18.106], [4.288, 7.526, 23.491], [9.602, 6.331, 18.188], [9.534, 8.67, 23.915], [4.4, 2.54, 18.148], [9.535, 4.135, 18.222], [1.532, 7.686, 18.676], [8.053, 6.393, 19.736], [0.788, 2.278, 23.485], [2.537, 6.226, 23.857], [4.292, 3.75, 22.093], [2.538, 0.979, 23.858], [0.786, 1.031, 21.902], [7.418, 0.147, 18.093], [7.654, 1.153, 19.789], [7.784, 7.526, 23.492], [1.031, 4.887, 18.26], [2.697, 3.765, 18.324], [2.537, 10.113, 22.386], [5.915, 9.284, 18.399], [4.302, 6.281, 19.795], [7.097, 7.838, 18.88], [9.52, 0.258, 20.134], [10.708, 2.457, 18.404], [8.059, 8.802, 14.84], [4.296, 1.031, 21.904], [2.538, 8.669, 23.914], [4.228, 1.246, 19.779], [8.023, 2.806, 18.766], [7.785, 1.032, 21.904], [0.79, 3.751, 22.091], [6.035, 8.672, 23.92], [2.542, 4.865, 22.379], [9.538, 6.228, 23.859], [6.04, 3.426, 23.906], [8.11, 3.877, 9.95], [10.026, 4.38, 13.258], [0.418, 6.291, 9.945], [1.489, 2.96, 13.952], [1.093, 6.384, 16.153], [10.617, 8.586, 15.189], [10.474, 1.617, 15.799], [6.642, 6.695, 15.683], [1.099, 10.492, 17.966], [9.461, 8.932, 17.893], [9.303, 4.081, 16.229], [5.164, 1.243, 15.876], [5.699, 8.519, 13.878], [4.29, 8.049, 18.974], [2.686, 8.669, 13.712], [7.317, 6.895, 9.911]]}, "run_times": ["melt and quench of 2 cells with the learned potential PET-MAD, 64 runs (160 atoms): 2,040 to 4,809 s each on 4 vCPUs (AMD EPYC, Intel Xeon).", "r²SCAN relaxation, 128 runs (160 atoms): 93 to 1,182 s each on 16 vCPUs (AMD EPYC, Intel Xeon).", "HSE06 single point, 4 runs (160 atoms): 399 to 710 s each on 16 vCPUs (AMD EPYC, Intel Xeon)."]}